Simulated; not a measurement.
{"formula": "Sr2Au4ZnAl3", "space_group": "P-4m2", "property": "orbital make-up of the electronic states", "method": {"name": "r²SCAN, with Löwdin's projections of the states", "program": "our DFT code", "known_error": "In our tests on 61 crystals, our DFT code and VASP agreed within 0.05 eV on a centre and 1 point on a share nine times in ten, but another choice of orbitals often changes a share by 10 to 60% of itself, and typically moves a centre by 0.1 eV, or by 0.3 for an early metal's d and 0.7 for a metal's p."}, "notes": ["Our DFT code projects the states on free atoms' orbitals, made orthogonal by Löwdin's method, and our own script averages over energy, so counts and shares are approximate.", "A shell's centre is the mean energy of the middle 80% of its filled states, over all its element's atoms, and its marks are the means around their 10% and 90% points. Its count includes its share of the bonds, so a formally empty shell has one too.", "In our tests against measurement (in arXiv:1505.05245 and arXiv:2007.11150), r²SCAN put the d states of Zn and Cd 1.6 to 3.2 eV too high.", "Energies are from the Fermi level, and states are counted down to −12 eV, or −17 for Zn 3d and Al 3p. A shell may have gaps between its marks, so its centre is a mean and needn't be a level. Weight in a distant band can pull a mark far out, and the centre too.", "Densities of states are of both spins, and are converged to about 5%, except beside narrow peaks and in dips. Those at the Fermi level are averaged over about 0.1 eV, so beside a steep edge they take in its tail.", "The rest of the states lies in shells that aren't named, such as most elements' outer s, or in no orbital, as between the atoms. Most metals' empty p shells aren't projected on, so their neighbours' counts and shares take in part of that weight.", "The empty d shell of Sr is projected on for the shares, and not for the counts.", "The d shell of Sr is wide enough to take in part of the neighbours' states, so its weight at the Fermi level can be too high.", "These states are calculated without spin–orbit coupling, which would split Au 5d."], "values": {"filled_shells": {"Au 5d": {"electrons_per_atom": 9.7, "centre_eV": -5.24, "lower_mark_eV": -6.4, "upper_mark_eV": -4.2}, "Zn 3d": {"electrons_per_atom": 10.0, "centre_eV": -7.55, "lower_mark_eV": -7.7, "upper_mark_eV": -6.7}, "Al 3p": {"electrons_per_atom": 2.7, "centre_eV": -2.9, "lower_mark_eV": -6.5, "upper_mark_eV": -0.3}}, "states_at_the_fermi_level_per_eV_per_atom": 0.48, "mean_states_per_eV_per_atom_in_ranges_from_the_fermi_level": {"−1.5 to 0 eV": 0.4, "−0.3 to 0 eV": 0.5, "0 to 0.3 eV": 0.47, "0 to 1.5 eV": 0.39}, "shares_at_the_fermi_level_percent": {"Al 3p": 41, "Sr 4d": 28, "Au 5d": 8, "the rest": 23}, "states_at_the_fermi_level_per_eV_per_atom_of_its_element": {"Sr 4d": 0.66, "Au 5d": 0.092, "Zn 3d": 0.008, "Al 3p": 0.65}}, "structure": {"cell": {"a": 4.542, "c": 10.319}, "sites": [["Sr", "2g", 0, 0.5, 0.251], ["Au", "1a", 0, 0, 0], ["Au", "1b", 0.5, 0.5, 0], ["Au", "2g", 0, 0.5, 0.6288], ["Zn", "1c", 0.5, 0.5, 0.5], ["Al", "1d", 0, 0, 0.5], ["Al", "2g", 0, 0.5, 0.8767]], "relaxed_in": "r²SCAN", "starting_structure": "a calculated one from the Alexandria database"}, "ground_state": {"method": "r²SCAN", "program": "our DFT code", "energy_above_hull_meV_per_atom": 12, "magnetic_order": "none"}, "notes_on_the_results": {"notes": ["Within 1.5 eV of the Fermi level the density of states, per eV and atom and averaged over about 0.1 eV, is highest (0.52) at −0.15 eV. Within 1.5 eV of the Fermi level it is lowest (0.28) at the lower end of that range."]}, "run_times": {"this_property": ["Our DFT code, r²SCAN single point with density of states, 2 runs (10 atoms, 256 k-points, 1,575-point k-mesh for the density of states): 30 to 39 s each on 16 vCPUs (AMD EPYC).", "Of these, the runs added for the analysis of the shells (methods run: r²SCAN) used 10 vCPU-minutes.", "Of these, the runs added for the analysis of the Fermi level (methods run: r²SCAN) used 8.0 vCPU-minutes.", "A calculation may also rest on runs that weren't added for it."]}}